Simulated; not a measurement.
{"formula": "Pd3Cu4Au", "space_group": "P4/mmm", "property": "orbital make-up of the electronic states", "method": {"name": "r²SCAN, with Löwdin's projections of the states", "program": "our DFT code", "known_error": "In our tests on 61 crystals, our DFT code and VASP agreed within 0.05 eV on a centre and 1 point on a share nine times in ten, but another choice of orbitals often changes a share by 10 to 60% of itself, and typically moves a centre by 0.1 eV, or by 0.3 for an early metal's d and 0.7 for a metal's p."}, "notes": ["Our DFT code projects the states on free atoms' orbitals, made orthogonal by Löwdin's method, and our own script averages over energy, so counts and shares are approximate.", "A shell's centre is the mean energy of the middle 80% of its filled states, over all its element's atoms, and its marks are the means around their 10% and 90% points. Its count includes its share of the bonds, so a formally empty shell has one too.", "Energies are from the Fermi level, and states are counted down to −12 eV. A shell may have gaps between its marks, so its centre is a mean and needn't be a level. Weight in a distant band can pull a mark far out, and the centre too.", "Densities of states are of both spins, and are converged to about 5%, except beside narrow peaks and in dips. Those at the Fermi level are averaged over about 0.1 eV, so beside a steep edge they take in its tail.", "These states are calculated without spin–orbit coupling, which would split Au 5d."], "caution": "Some of these results are doubtful; see the notes after them.", "structure": {"cell": {"a": 3.023, "c": 11.834}, "sites": [["Pd", "1a", 0, 0, 0], ["Pd", "2g", 0, 0, 0.2464], ["Cu", "2h", 0.5, 0.5, 0.1225], ["Cu", "2h", 0.5, 0.5, 0.368], ["Au", "1b", 0, 0, 0.5]], "relaxed_in": "r²SCAN", "starting_structure": "a calculated one from the Alexandria database"}, "values": {"filled_shells": {"Pd 4d": {"electrons_per_atom": 9.5, "centre_eV": -2.56, "lower_mark_eV": -4.5, "upper_mark_eV": -0.7}, "Cu 3d": {"electrons_per_atom": 9.8, "centre_eV": -2.15, "lower_mark_eV": -3.9, "upper_mark_eV": -0.9}, "Au 5d": {"electrons_per_atom": 9.8, "centre_eV": -4.74, "lower_mark_eV": -6.2, "upper_mark_eV": -2.1}}, "states_at_the_fermi_level_per_eV_per_atom": 0.25, "mean_states_per_eV_per_atom_in_ranges_from_the_fermi_level": {"−1.5 to 0 eV": 1.91, "−0.3 to 0 eV": 0.38, "0 to 0.3 eV": 0.24, "0 to 1.5 eV": 0.25}, "shares_at_the_fermi_level_percent": {"Pd 4d": 30, "Cu 3d": 28, "Au 5d": 3, "the rest": 40}, "states_at_the_fermi_level_per_eV_per_atom_of_its_element": {"Pd 4d": 0.2, "Cu 3d": 0.14, "Au 5d": 0.052}}, "ground_state": {"method": "r²SCAN", "program": "our DFT code", "energy_above_hull_meV_per_atom": 14, "magnetic_order": "none"}, "notes_on_the_results": {"notes": ["Within 1.5 eV of the Fermi level the density of states, per eV and atom and averaged over about 0.1 eV, is highest (4.03) at −1.35 eV. It stays above half of that from −2.08 to −1.02 eV, which reaches beyond those 1.5 eV. Within 1.5 eV of the Fermi level it is lowest (0.22) at +0.50 eV.", "The rest of the states lies in shells that aren't named, such as most elements' outer s, or in no orbital, as between the atoms. At the Fermi level it is so large that the named shells are a poor description. Most metals' empty p shells aren't projected on, so their neighbours' counts and shares take in part of that weight."]}, "run_times": {"this_property": ["Our DFT code, r²SCAN single point with density of states (8 atoms, 432 k-points, 2,904-point k-mesh for the density of states): 11 s on 16 vCPUs (AMD EPYC)."]}}